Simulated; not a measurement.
{"formula": "C18H10FeN6Pd", "space_group": "Pnnm", "property": "Mössbauer parameters", "of": {"nucleus": "57Fe"}, "method": {"name": "r²SCAN+rVV10", "program": "dft", "known_error": "In our tests its isomer shifts missed 37 measured ones by 0.07 mm/s on average, and its splittings were typically a quarter off, but far more in FeSi, FeP and FeSe and where d orbitals are nearly degenerate."}, "notes": ["The parameters are for atoms at rest. Velocities are for the γ ray of 14.41 keV. The splitting has the sign of eQVzz, for the excited level's tabulated quadrupole moment Q of +160 mb (Stone, IAEA, INDC(NDS)-0833, 2021).", "The isomer shift is against α-iron, at room temperature, from the density at the nucleus by a straight line that is fitted to the measured shifts of 37 sites.", "The remaining notes are on the crystal's structure and ground state.", "The gap in r²SCAN+rVV10 is typically 20 to 30% too narrow, by our tests."], "caution": "The crystal's structure or ground state is in some doubt; see the notes after the results.", "structure": {"cell": {"a": 7.077, "b": 16.955, "c": 7.066}, "sites": [["Fe", "2a", 0, 0, 0], ["Pd", "2c", 0, 0.5, 0], ["C", "4g", 0.0622, 0.2486, 0], ["C", "4g", 0.0915, 0.167, 0], ["C", "4g", 0.1243, 0.7236, 0], ["C", "4g", 0.2176, 0.3014, 0], ["C", "4g", 0.2289, 0.8577, 0], ["C", "4g", 0.27, 0.7779, 0], ["C", "4g", 0.3451, 0.3487, 0], ["C", "8h", 0.1961, 0.5124, 0.1967], ["N", "4g", 0.0508, 0.8851, 0], ["N", "8h", 0.186, 0.0129, 0.1893], ["H", "4g", 0.1512, 0.6607, 0], ["H", "4g", 0.2329, 0.1428, 0], ["H", "4g", 0.3394, 0.9017, 0], ["H", "4g", 0.4161, 0.759, 0], ["H", "4g", 0.4553, 0.3916, 0]], "relaxed_in": "r²SCAN+rVV10", "starting_structure": "a measured one from the Crystallography Open Database"}, "values": {"sites": {"Fe": {"isomer_shift_mm_per_s": 0.27, "quadrupole_splitting_mm_per_s": -0.42, "Vzz_1e21_V_per_m2": -2.3, "asymmetry": 0.8, "Vzz_axis": "along a"}}}, "ground_state": {"method": "r²SCAN+rVV10", "program": "dft", "energy_above_hull_meV_per_atom": 350, "magnetic_order": "none"}, "notes_on_the_results": {"notes": ["By Löwdin's projections, Fe's d orbitals hold 6.60 electrons, and dxy + dx²−y² − (dxz + dyz)/2 − dz² is −0.05, with z along the axis of Vzz. These counts move charge from anions to cations, so they compare only between sites with like neighbours, and to about 0.03 electron. A positive imbalance makes Vzz more positive, but uneven p orbitals, which aren't counted, often outweigh it.", "The remaining notes are on the crystal's structure and ground state.", "Its volume ends 12% smaller than in the measured structure from which it began. The calculation leaves out thermal and zero-point expansion.", "An atom of Fe has a shortest bond of 1.89 Å, against 2.04 in the starting structure. So it may have ended in a lower spin state than the real crystal's, and then the structure, moments and gap aren't the real one's.", "The crystal's relaxation began in space group P2_12_12 with 72 atoms in the primitive cell, and ended within 0.03 Å of the higher symmetry of space group Pnnm."]}, "run_times": {"this_property": ["r²SCAN+rVV10 single point with electric field gradients (72 atoms, 60 k-points): 41 s on 16 vCPUs (AMD EPYC).", "r²SCAN+rVV10 single point (72 atoms, 60 k-points): 75 s on 16 vCPUs (AMD EPYC).", "Together these used 31 vCPU-minutes."]}}